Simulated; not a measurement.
{"formula": "CuScSn2Se5", "space_group": "Cmc2_1", "property": "one free layer's structure and bands, and the energy to peel it off the crystal", "method": {"name": "r²SCAN+rVV10", "program": "dft", "known_error": "In our tests its exfoliation energies lay within the wide scatter of measurements for three crystals and 35% under the one measurement for a fourth, and of gapless layers only graphene has been compared, whose work function it put 0.3 eV too low."}, "notes": ["Energies are for each Å² that the layer has in the crystal.", "The layer's values leave out spin–orbit coupling.", "The layer was relaxed with about 14 Å of vacuum between its images, keeping its symmetry, and wasn't tested for distortions or unstable vibrations.", "The space group and the ground state are the bulk crystal's, as are the sizes of the errors in the later notes, though their warnings about the method hold for the layer too."], "caution": "Some of these results are doubtful; see the notes after them.", "structure": {"free_layer": {"layer_group_in_its_standard_setting": "pm2_1b", "cell": {"a": 3.803, "b": 10.71, "gamma": 90.0}, "columns": ["element", "x", "y", "height_Å"], "atoms": [["Cu", 0.0, 0.1284, -2.232], ["Cu", 0.0, 0.6284, 2.232], ["Sc", 0.5, 0.9337, -3.45], ["Sc", 0.5, 0.4337, 3.45], ["Sn", 0.0, 0.6172, -4.244], ["Sn", 0.5, 0.3357, -0.067], ["Sn", 0.5, 0.8357, 0.067], ["Sn", 0.0, 0.1172, 4.244], ["Se", 0.5, 0.7578, -5.365], ["Se", 0.0, 0.0658, -4.478], ["Se", 0.0, 0.7787, -2.041], ["Se", 0.0, 0.355, -1.882], ["Se", 0.5, 0.0715, -0.884], ["Se", 0.5, 0.5715, 0.884], ["Se", 0.0, 0.855, 1.882], ["Se", 0.0, 0.2787, 2.041], ["Se", 0.0, 0.5658, 4.478], ["Se", 0.5, 0.2578, 5.365]], "relaxed_in": "r²SCAN+rVV10"}, "bulk_crystal": {"cell": {"a": 3.847, "b": 18.144, "c": 12.589}, "sites": [["Cu", "4a", 0, 0.0729, 0], ["Sc", "4a", 0, 0.3014, 0.436], ["Sn", "4a", 0, 0.3583, 0.7876], ["Sn", "4a", 0, 0.407, 0.1867], ["Se", "4a", 0, 0.0114, 0.1647], ["Se", "4a", 0, 0.152, 0.4397], ["Se", "4a", 0, 0.2068, 0.7805], ["Se", "4a", 0, 0.192, 0.0814], ["Se", "4a", 0, 0.4514, 0.3962]], "relaxed_in": "r²SCAN+rVV10", "starting_structure": "a calculated one from the Alexandria database"}}, "values": {"exfoliation_energy_meV_per_Å2": null, "exfoliation_energy_without_relaxing_the_layer_meV_per_Å2": 54.5, "layer_band_gap_eV": null, "layer_spacing_in_the_crystal_Å": 9.07, "shortest_contact_between_layers_Å": 3.36}, "ground_state": {"method": "r²SCAN+rVV10", "program": "dft", "energy_above_hull_meV_per_atom": 117, "magnetic_order": "none"}, "notes_on_the_results": {"notes": ["As the free layer relaxes it breaks or forms bonds (Se–Sn goes from 4.47 to 2.94 Å), so it's no longer the crystal's layer. The state of the free layer is in doubt, since its cell was still changing at our limit on its steps. So the relaxed layer's figures are unreliable, and none is given as a value. Its structure is given as its runs left it.", "The layer changes its shape when it's freed, with atoms moving by up to 3.1 Å.", "The layer's bands overlap only slightly, and the method makes gaps too narrow, so the real layer may have one.", "The shortest contact between the crystal's layers is Sn–Se, which may be partly a chemical bond, unlike those in the van der Waals crystals of our tests.", "The longer bonds between the layers would make the crystal count as three-dimensional if all were about 0.1 Å shorter, so calling it layered says little about how firmly the layers hold.", "The remaining notes are on the crystal's structure and ground state.", "The crystal's relaxation moved far from the starting structure."]}, "run_times": {"this_property": ["r²SCAN+rVV10 single point, 7 runs (18 atoms): from 50 s (90 k-points, cell with vacuum) to 5.7 min (600 k-points) on 16 vCPUs, summing to 16 min.", "r²SCAN+rVV10 relaxation in a fixed cell, 11 runs (18 atoms, 75 k-points, cell with vacuum): from 66 s (8 steps) to 5.1 min (21 steps) on 16 vCPUs, summing to 22 min.", "r²SCAN+rVV10 single point with band energies, 3 runs (18 atoms, 90 k-points, cell with vacuum): from 42 s (bands at 19 k-points) to 93 s (bands at 65 k-points) on 16 vCPUs, summing to 3.1 min.", "Together these used 11 vCPU-hours."]}}